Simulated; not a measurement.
{"formula": "Ti10AuSb5", "space_group": "I422", "property": "Mössbauer parameters", "of": {"nucleus": "197Au"}, "method": {"name": "r²SCAN", "program": "dft", "known_error": "Those of linear gold(I) were 11 to 38% too small, and those of square-planar gold(III) up to 1.9 mm/s off, most of all where the measured one is near zero."}, "notes": ["Spin–orbit coupling is left out, which can move the gradients at and beside Au and Sb. In our tests it moved some heavy elements' by next to nothing, and Bi's in Bi₂Se₃ by over half.", "The line was fitted to shifts from −1.47 to +2.45 mm/s, so one outside that range may be further off."], "structure": {"cell": {"a": 10.498, "c": 5.317}, "sites": [["Ti", "4c", 0, 0.5, 0], ["Ti", "16k", 0.0768, 0.2262, 0.7479], ["Au", "2a", 0, 0, 0], ["Sb", "2b", 0, 0, 0.5], ["Sb", "8j", 0.3365, 0.8365, 0.25]], "relaxed_in": "r²SCAN", "starting_structure": "a guess, made by putting other elements into another crystal's structure, and relaxing or resizing it with learned potentials"}, "values": {"sites": {"Au": {"isomer_shift_mm_per_s": null, "quadrupole_splitting_mm_per_s": 1.43, "Vzz_1e21_V_per_m2": 13.5, "asymmetry": 0, "Vzz_axis": "along c (towards a neighbouring Sb)"}}}, "ground_state": {"method": "r²SCAN", "program": "dft", "energy_above_hull_meV_per_atom": 0, "magnetic_order": "none"}, "notes_on_the_results": {"notes": ["The parameters are for atoms at rest. Velocities are for the γ ray of 77.3 keV. The splitting has the sign of eQVzz, for the ground level's tabulated quadrupole moment Q of +547 mb (Stone, IAEA, INDC(NDS)-0833, 2021).", "At Au the isomer shift comes out as +5.08 mm/s.", "By Löwdin's projections in the DFT code, Au's d orbitals hold 9.52 electrons, and dxy + dx²−y² − (dxz + dyz)/2 − dz² is +0.04, with z along the axis of Vzz. These counts move charge from anions to cations, so they compare only between sites with like neighbours, and to about 0.03 electron. A positive imbalance makes Vzz more positive, but uneven p orbitals, which aren't counted, often outweigh it.", "The isomer shift is against a source in Pt, from the density at the nucleus by a straight line that is fitted to the measured shifts of 12 sites. It misses those by nearly a fifth of their range, so the shift isn't given as a value."]}, "run_times": {"this_property": ["r²SCAN single point with electric field gradients (16 atoms, 648 k-points): 2.6 min on 4 vCPUs (Intel Xeon).", "r²SCAN single point with electric field gradients on a coarser k-mesh as a check (16 atoms, 320 k-points): 2.3 min on 4 vCPUs (Intel Xeon).", "r²SCAN single point (16 atoms, 320 k-points): 72 s on 4 vCPUs (AMD EPYC).", "Together these used 24 vCPU-minutes."]}}